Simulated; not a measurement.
{"formula": "Te2O3F2", "space_group": "P-1", "property": "point defect", "of": {"defect": "N on O's site", "site": ["O", "2i", 0.3874, 0.1504, 0.0699]}, "method": {"name": "HSE06 supercell at one k-point, with the atoms held where r²SCAN+rVV10 left them after a search in PBEsol, and corrected for its size", "program": "VASP 6.6.1, with our DFT code for the band gap and the permittivities, and pydefect 0.10.1 for the correction", "known_error": "Only two deep acceptors' levels were checked, which were 0.06 and 0.13 eV deeper than measured."}, "notes": ["Charges from +3 to −1 were calculated, in a supercell of 70 atoms whose images lie 9.9 Å apart. There, at one mean-value k-point, away from Γ, VASP relaxed 18 defect structures with PBEsol, and then, with r²SCAN+rVV10, the best at each charge that the defect held. A relaxation stops, often at its first step in the second functional, once it is predicted to gain under 4 meV more in the first or 8 meV in the second, and that gain is counted. One that runs out of steps may have up to 50 meV left. The size correction (after Kumagai and Oba) uses a static permittivity of 8 to 21 by axis. Of three sites it is on the one that is lowest at a charge of −1, by 0.22 and 0.31 eV in PBEsol. Its other charges were started only there, and on another site its levels may differ.", "The remaining notes are on the crystal's structure and ground state.", "The gap in r²SCAN+rVV10 is typically 20 to 30% too narrow, by our tests."], "caution": "Some of these results are doubtful; see the notes after them.", "values": {"host_band_gap_eV": 4.66, "stable_charges": null, "transition_levels": [{"charges": "+3/+1", "above_valence_band_eV": null, "below_conduction_band_eV": null}, {"charges": "+1/0", "above_valence_band_eV": 1.31, "below_conduction_band_eV": 3.35}, {"charges": "0/-1", "above_valence_band_eV": 1.44, "below_conduction_band_eV": 3.22}]}, "structure": {"cell": {"a": 5.073, "b": 6.225, "c": 6.821, "alpha": 98.32, "beta": 110.6, "gamma": 92.58}, "sites": [["Te", "2i", 0.1189, 0.4026, 0.2151], ["Te", "2i", 0.364, 0.0279, 0.7552], ["O", "2i", 0.0104, 0.8726, 0.7044], ["O", "2i", 0.14, 0.6838, 0.0665], ["O", "2i", 0.3874, 0.1504, 0.0699], ["F", "2i", 0.1762, 0.4606, 0.708], ["F", "2i", 0.3897, 0.8019, 0.5224]], "relaxed_in": "r²SCAN+rVV10", "starting_structure": "a calculated one from the Materials Project"}, "ground_state": {"method": "r²SCAN+rVV10", "program": "our DFT code", "energy_above_hull_meV_per_atom": 0, "magnetic_order": "none"}, "notes_on_the_results": {"notes": ["VASP then ran HSE06 on five of the defect's structures and on the perfect cell, with the atoms held. Those are the states that were stable in r²SCAN or might become so, and the hybrid hasn't tested any other charge. The valence-band top is the perfect cell's highest level, moved by r²SCAN's step from its k-point to the true top, and the gap of 4.7 eV is HSE06's by our DFT code. These values leave out spin–orbit coupling, which narrows the ground state's gap by 0.06 eV.", "The study in r²SCAN has these doubts. At a charge of +3, but for the move of the valence-band top to HSE06's, holes are bound hardly more deeply than in the perfect crystal, if at all, and may lie on the host. So that charge isn't counted. Whether a charge more positive than +1 is stable isn't known, since that turns on an energy that this method can't give. The hybrid ran only on its structures, so a level beside a charge of +3 isn't settled here either.", "As the Fermi level rises through the gap, the defect's charge seems to go from +3 to +1, then 0, then −1. (+3/+1) isn't settled, and came out 1.13 eV above the valence-band top and 3.53 eV below the conduction-band bottom. It takes more than one electron at once (negative U), and there the charge +2 lies 0.66 eV higher. (+1/0) lies 1.31 eV above the valence-band top and 3.35 eV below the conduction-band bottom. (0/−1) lies 1.44 eV above the valence-band top and 3.22 eV below the conduction-band bottom.", "Counting from the valence-band top, the study from r²SCAN+rVV10's energies, in the same gap, has (+3/+1) at 1.05 eV; (+1/0) at 1.19 eV; (0/−1) at 1.48 eV. Not all of that study's levels are settled.", "At a charge of −1, it has 3 Te at 1.94 to 2.19 Å, where O had 2 Te at 1.92 to 2.13 Å. At a charge of 0, with one unpaired electron and 79% of the atoms' spin on one N, it has 3 Te at 2.05 to 2.38 Å, where O had 3 Te at 1.92 to 2.45 Å. At a charge of +1, it has 3 Te at 1.98 to 2.18 Å, where O had 2 Te at 1.92 to 2.13 Å, and one F atom has moved 2.6 Å off its site. At a charge of +3, it has 3 Te at 1.97 to 2.21 Å, where O had 2 Te at 1.92 to 2.13 Å, and 2 F atoms have moved 1.8 to 2.2 Å off their sites.", "At a charge of +3 at least one starting structure didn't settle, or rearranged the whole cell, and is left out.", "No charge more positive than +3 was calculated, though it may reach one, so a level may be missing. Only the nearest neighbours are listed, so longer bonds may be left out.", "The charge 0 is stable by only 0.06 eV, which is within this method's error, so it may not be stable at all. HSE06 often makes so wide a gap too narrow, by a few tenths of an eV or, in the widest, by over 2 eV, so levels may lie further from one edge or both than is given, and one just inside the true gap may be missed."]}, "run_times": {"this_property": ["Our DFT code, r²SCAN single point (14 atoms, 48 k-points): 10 s on 4 vCPUs (AMD EPYC).", "Our DFT code, r²SCAN single point (14 atoms, 210 k-points): 9 s on 16 vCPUs (AMD EPYC).", "Our DFT code, r²SCAN single point with band energies, 2 runs (14 atoms): 8 s (112 k-points, bands at 4 k-points) and 11 s (48 k-points, bands at 179 k-points) on 16 vCPUs (AMD EPYC).", "Our DFT code, r²SCAN single point with band energies, 2 runs (14 atoms, 48 k-points): 11 s (bands at 15 k-points) and 12 s (bands at 38 k-points) on 4 vCPUs (AMD EPYC).", "Our DFT code, HSE06 single point with band energies (14 atoms, 36 k-points, bands at 6 k-points): 83 s on 16 vCPUs (AMD EPYC).", "Our DFT code, r²SCAN DFPT Γ-point phonons, permittivity and Born charges with their ground state (14 atoms, 48 k-points, further k-points of its own for the field's response): 34 s on 16 vCPUs (AMD EPYC).", "pydefect, finite-size charge corrections, 23 runs: 2 to 4 s each on 4 vCPUs, summing to 54 s.", "Its runs, timed or not, include those on the perfect crystal, and the semilocal search for the defect's structures."]}}